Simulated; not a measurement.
{"formula": "BaSrCu2O4", "space_group": "Amm2", "property": "infrared spectrum", "method": {"name": "r²SCAN, from the harmonic vibrations at Γ and the Born charges, with those charges from Berry phases, and with the electronic permittivity in HSE06", "program": "dft", "known_error": "In our tests of r²SCAN on 200 measured infrared and Raman lines of 41 crystals, half of the frequencies were within 1.6% and nine in ten within 7%, soft ones worst, but no intensity was compared with a measurement; none of those tests was on a magnet."}, "notes": ["In our tests HSE06's electronic permittivity was 5% below the measured one in MnO, and 7 to 25% below PBEsol+U's in four oxides.", "Only a few kinds of bond are examined in naming a mode's motion, so it may also stretch others.", "The magnetic order has less symmetry than the atoms, and the modes are averaged over its domains, so any splitting that it causes is left out.", "The lines are at their harmonic, transverse frequencies. Stability away from Γ wasn't calculated. Intensities are areas, averaged over directions and for a mole of the formula as it's written. A relative one has the largest as 100. Brackets give the direction of the field that is absorbed. Only the main shares of the kinetic energy are given.", "The remaining notes are on the crystal's structure and ground state.", "r²SCAN can choose the wrong magnetic order, or give one to a crystal that really has none."], "caution": "The crystal's structure or ground state is in some doubt; see the notes after the results.", "values": {"infrared_active_lines": 21, "strongest_line_cm-1": 442, "its_intensity_km_per_mol": 1224, "total_intensity_km_per_mol": 4306, "highest_polar_longitudinal_frequency_cm-1": 669, "lines": [{"frequency_cm-1": 71, "symmetry": "B2 (∥ b)", "relative_intensity": 2, "raman_active": true, "kinetic_energy": "O 31%, Cu 29%, Ba 26%"}, {"frequency_cm-1": 96, "symmetry": "B1 (∥ a)", "relative_intensity": 0, "raman_active": true, "kinetic_energy": "Ba 49%, Sr 42%"}, {"frequency_cm-1": 102, "symmetry": "B2 (∥ b)", "relative_intensity": 12, "raman_active": true, "kinetic_energy": "Sr 46%, O 44%"}, {"frequency_cm-1": 121, "symmetry": "B1 (∥ a)", "relative_intensity": 12, "raman_active": true, "kinetic_energy": "Cu 37%, Sr 35%"}, {"frequency_cm-1": 141, "symmetry": "B2 (∥ b)", "relative_intensity": 5, "raman_active": true, "kinetic_energy": "Cu 51%, Ba 23%"}, {"frequency_cm-1": 157, "symmetry": "A1 (∥ c)", "relative_intensity": 0, "raman_active": true, "kinetic_energy": "Sr 55%, Ba 44%"}, {"frequency_cm-1": 163, "symmetry": "B2 (∥ b)", "relative_intensity": 6, "raman_active": true, "kinetic_energy": "Cu 49%, O 38%"}, {"frequency_cm-1": 169, "symmetry": "A1 (∥ c)", "relative_intensity": 18, "raman_active": true, "kinetic_energy": "Cu 39%, Sr 24%, Ba 22%"}, {"frequency_cm-1": 197, "symmetry": "B1 (∥ a)", "relative_intensity": 0, "raman_active": true, "kinetic_energy": "Cu 62%, O 33%"}, {"frequency_cm-1": 230, "symmetry": "B2 (∥ b)", "relative_intensity": 5, "raman_active": true, "kinetic_energy": "O 82%, Cu 16%"}, {"frequency_cm-1": 240, "symmetry": "B2 (∥ b)", "relative_intensity": 2, "raman_active": true, "kinetic_energy": "O 96%"}, {"frequency_cm-1": 248, "symmetry": "A1 (∥ c)", "relative_intensity": 0, "raman_active": true, "kinetic_energy": "Cu 78%, O 21%"}, {"frequency_cm-1": 273, "symmetry": "B1 (∥ a)", "relative_intensity": 23, "raman_active": true, "kinetic_energy": "O 73%, Cu 26%"}, {"frequency_cm-1": 302, "symmetry": "B2 (∥ b)", "relative_intensity": 28, "raman_active": true, "kinetic_energy": "O 81%, Cu 18%"}, {"frequency_cm-1": 303, "symmetry": "B1 (∥ a)", "relative_intensity": 21, "raman_active": true, "kinetic_energy": "O 86%"}, {"frequency_cm-1": 442, "symmetry": "B1 (∥ a)", "relative_intensity": 100, "raman_active": true, "kinetic_energy": "O 81%, Cu 19%", "motion": "stretches Cu–O"}, {"frequency_cm-1": 459, "symmetry": "A1 (∥ c)", "relative_intensity": 54, "raman_active": true, "kinetic_energy": "O 85%", "motion": "stretches Cu–O"}, {"frequency_cm-1": 519, "symmetry": "B1 (∥ a)", "relative_intensity": 2, "raman_active": true, "kinetic_energy": "O 94%", "motion": "stretches Cu–O"}, {"frequency_cm-1": 525, "symmetry": "A1 (∥ c)", "relative_intensity": 15, "raman_active": true, "kinetic_energy": "O 91%", "motion": "stretches Cu–O"}, {"frequency_cm-1": 577, "symmetry": "A1 (∥ c)", "relative_intensity": 1, "raman_active": true, "kinetic_energy": "O 95%", "motion": "stretches Cu–O"}, {"frequency_cm-1": 591, "symmetry": "A1 (∥ c)", "relative_intensity": 45, "raman_active": true, "kinetic_energy": "O 76%, Cu 24%", "motion": "stretches Cu–O"}]}, "structure": {"cell": {"a": 3.974, "b": 3.785, "c": 16.406}, "sites": [["Ba", "2a", 0, 0, 0], ["Sr", "2b", 0.5, 0, 0.3319], ["Cu", "2a", 0, 0, 0.7288], ["Cu", "2b", 0.5, 0, 0.6064], ["O", "2a", 0, 0, 0.6151], ["O", "2a", 0, 0, 0.8427], ["O", "2b", 0.5, 0, 0.4887], ["O", "2b", 0.5, 0, 0.7226]], "relaxed_in": "r²SCAN", "starting_structure": "a calculated one from the Open Quantum Materials Database"}, "ground_state": {"method": "r²SCAN", "program": "dft", "energy_above_hull_meV_per_atom": 21, "magnetic_order": "antiferromagnetic"}, "notes_on_the_results": {"notes": ["By symmetry, the optical modes are 7A1 + 7B1 + 7B2, seen in both Raman and infrared spectra.", "The Born charges, as means over directions and each element's atoms, are 2.78 for Ba, 2.56 for Sr, 1.55 for Cu and −2.11 for O. A line's dipole needn't follow from the mean Born charges, since their principal values run from 0.12 to 2.72 for Cu and from −3.05 to −1.04 for O.", "The remaining notes are on the crystal's structure and ground state.", "Without a U, the gap in r²SCAN of a compound with moments on an open d shell can be several times too narrow."]}, "run_times": {"this_property": ["r²SCAN finite-difference Γ-point phonons with their ground state (16 atoms, 96 k-points, spin-polarised): 9.6 min on 16 vCPUs (AMD EPYC).", "r²SCAN single point with Berry-phase polarisation, 49 runs (16 atoms, 245 k-points, spin-polarised): 31 to 79 s each on 16 vCPUs (AMD EPYC), summing to 50 min.", "HSE06 single point (16 atoms, 36 k-points, spin-polarised): 44 s on 16 vCPUs (AMD EPYC).", "HSE06 DFPT permittivity and Born charges with their ground state (16 atoms, 36 k-points, further k-points of its own for the field's response, spin-polarised): 8.7 min on 32 vCPUs (AMD EPYC).", "Together these used 21 vCPU-hours."]}}